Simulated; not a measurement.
{"property": "core-level binding energies and their shifts (XPS)", "surface": "bare Al(111)", "species": "SiMe3(NMe2) ((dimethylamino)trimethylsilane), adsorbed whole. Its N is bonded to 1 Al of the surface.", "structure_from": "r²SCAN+rVV10 in our DFT code relaxed it, after a search with a learned potential. It's the lowest structure found in which the adsorbate stays whole, and its reactions, which may lead lower, weren't searched for. In that functional it lies at -0.62 eV from the clean slab and the free adsorbate.", "series": ["Core levels after adsorption of trimethylsilyl compounds, Me3SiX, on bare Al(111), changing the group X", "Core levels after adsorption of SiMe3(NMe2) on the close-packed faces of bare metals, changing the metal"], "slab": "The slab was cut from the bulk crystal, with 4 atomic layers. The lowest 2 are held at the bulk's places. Here its cell has 64 Al, Si, 5 C, 15 H and N in all, on 1.10 nm², which makes 0.91 of the added species per nm².", "definition": "A binding energy is the energy that takes one electron out of that atom's core shell, with the other electrons relaxed and the nuclei held, as in the main line of an X-ray photoelectron spectrum (XPS). It counts from the Fermi level. For a shift from a gas, the clean face's work function is added. A shift is this line less the other, so that a positive one is a higher binding energy. Its initial-state part is the change in the depth of the shell's Kohn–Sham level without a hole, and its final-state part is the rest, which is negative where the hole is better screened. Satellites, multiplets and vibrations are left out.", "method": "Plane-wave PAW DFT in VASP 6.6.1, in r²SCAN, RPBE and PBEsol, all on that one structure, with a cutoff of 450 eV, real-space projectors, Gaussian smearing of 0.15 eV, a Γ-centred 3×3 mesh, and the Coulomb kernel cut off across the vacuum. The PAW files are Al_GW, Si_GW, C, H and N_GW. Each energy is the difference of two self-consistent total energies, with and without the hole (ΔSCF). The hole is spherical and has no spin, and the rest of the core is frozen. The runs have no spin. The electron goes to the Fermi level. Our own classical correction, for a charge and its mirror image with the calculated dipole, takes out the repulsion of the hole's periodic images. Charges are Bader's, from critic2, and count the hole's own. They're only a rough guide to a shift, since a hole makes its atom's basin swell, and the border between two atoms of one element moves easily. So a species' gain of Bader electrons overstates what the hole draws from the slab, most of all where its atom is bonded to the surface. A bond here is a distance within about 0.4 Å of the sum of two covalent radii.", "scale": "The calculation gives only differences, so each functional is made to match one measured line of each element, which no shift depends on: Si 2p3/2 at 107.1 eV in SiH4 gas (our estimate from the 107.3 eV that Ozaki et al., 2016 give for Si 2p, which we take for the doublet's centre); N 1s at 405.52 eV in NH3 gas (as given by Jana and Herbert, 2023); C 1s at 290.84 eV in CH4 gas (as given by Wang and Chong, 2025); Al 2p3/2 at 72.7 eV from the Fermi level in aluminium (as given by Preobrajenski et al., 2021).", "known_errors": "Our lab check was on faces of metals, clean and with atoms or small molecules. r²SCAN missed 19 measured shifts of the substrate's own top atoms by 0.07 eV on average, or 20% of their mean size (RPBE by 0.06 eV and PBEsol by 0.06 eV), and by 0.1 at most, and had the right sign in 15 of the 15 of 0.2 eV or more. It missed 34 binding energies by 0.20 eV on average, or 0.05% (RPBE by 0.26 eV and PBEsol by 0.27 eV), and by 0.7 at most. In a change of those from one species or surface to another it missed by 0.29 eV, or 23% of the changes' mean size. That met our own marks. It had no case like this one, with such a species on this sort of substrate, so these values' errors may be larger. On the molecules by which we chose the PAW files, r²SCAN's shifts differed on average from those of all-electron PySCF, whose whole core relaxes, by 0.18 eV for Si (7%; 6 molecules; 0.11 eV in the final-state part alone), 0.04 eV for N (1%; 8 molecules; 0.02 eV in the final-state part alone), 0.05 eV for C (1%; 10 molecules; 0.03 eV in the final-state part alone) and 0.15 eV for Al (6%; 6 molecules; 0.09 eV in the final-state part alone). In tests on Al, Cu or Ru, a line moved by 0.02 eV on average and 0.07 at most with the holes twice as far apart, at the same coverage (6 holes, in PBEsol); by 0.01 eV on average and 0.02 at most with a finer k-mesh (6 holes, in PBEsol); by 0.04 eV on average and 0.14 at most with a cutoff of 600 eV and exact projectors (6 holes, in r²SCAN). At the top of a tall species the holes' distance moved one by 0.11 eV. No thicker slab of a metal was tested. No shift of a surface species from a free molecule was checked against measurements, and such a one also has the error of the face's vacuum level. The lines are for this coverage, and include the field of the species in the other cells. In three PBEsol tests outside metals, a quarter of the coverage moved a line by 0.14 to 0.37 eV, or 14 to 27% of the species' change to the vacuum level. A line also depends on its structure: bonds 0.02 Å shorter moved one molecule's Hf 4f by 0.22 eV.", "substrate": {"about": "Its own lines are of a hole in a supercell of 64 atoms of the bulk crystal, at the slab's calculated lattice. The scales' crystals have lattices of their own, so even a pure metal's line can differ a little from the one that sets its scale.", "binding_energy_eV": {"Al 2p3/2": {"r²SCAN": 72.65, "RPBE": 72.64, "PBEsol": 72.64}}, "clean_face's_work_function_eV": {"r²SCAN": 4.07, "RPBE": 3.97, "PBEsol": 4.1}, "work_function_with_the_species_in_r²SCAN_eV": 2.86}, "lines": [{"line": "Si 2p3/2", "atom": "Si1", "which_is": "Si in SiMe3(NMe2), bonded to N and 3 C", "atoms_like_it_with_itself": 1, "bond_lengths_ang": {"N": [1.83], "C": [1.86, 1.86, 1.87]}, "height_over_the_clean_face's_outermost_heavy_atom_ang": 4.0, "doubt": "With a hole in every cell the work function is under 2 eV, so the species probably draws too many electrons. In one such test, putting the holes twice as far apart cut those by 30%, and the line by 0.11 eV.", "binding_energy_eV": {"r²SCAN": 101.93, "RPBE": 101.87, "PBEsol": 101.84}, "shifts": [{"from": "free SiMe3(NMe2)'s Si bonded to N and 3 C", "eV": {"r²SCAN": 0.15, "RPBE": 0.05, "PBEsol": 0.08}, "initial-state_part_in_r²SCAN_eV": 1.76, "final-state_part_in_r²SCAN_eV": -1.61}], "in_r²SCAN": {"bader_charge_without_and_with_the_hole_e": [2.84, 2.02], "species'_gain_of_bader_electrons_with_the_hole": 0.37, "correction_for_the_hole's_images_already_included_eV": -0.15}}, {"line": "N 1s", "atom": "N2", "which_is": "N in SiMe3(NMe2), bonded to 2 C and Si, and to Al of the surface", "atoms_like_it_with_itself": 1, "bond_lengths_ang": {"C": [1.49, 1.49], "Si": [1.83], "surface Al": [2.22]}, "height_over_the_clean_face's_outermost_heavy_atom_ang": 2.9, "doubt": "With a hole in every cell the work function is under 2 eV, so the species probably draws too many electrons. In one such test, putting the holes twice as far apart cut those by 30%, and the line by 0.11 eV.", "binding_energy_eV": {"r²SCAN": 400.14, "RPBE": 400.09, "PBEsol": 400.19}, "shifts": [{"from": "free SiMe3(NMe2)'s N bonded to 2 C and Si", "eV": {"r²SCAN": 0.47, "RPBE": 0.36, "PBEsol": 0.4}, "initial-state_part_in_r²SCAN_eV": 2.79, "final-state_part_in_r²SCAN_eV": -2.32}], "in_r²SCAN": {"bader_charge_without_and_with_the_hole_e": [-1.57, -1.36], "species'_gain_of_bader_electrons_with_the_hole": 0.33, "correction_for_the_hole's_images_already_included_eV": -0.07}}, {"line": "C 1s", "atom": "C3", "which_is": "C in SiMe3(NMe2), bonded to 3 H and N", "atoms_like_it_with_itself": 2, "bond_lengths_ang": {"H": [1.09, 1.09, 1.09], "N": [1.49]}, "height_over_the_clean_face's_outermost_heavy_atom_ang": 3.3, "doubt": "With a hole in every cell the work function is under 2 eV, so the species probably draws too many electrons. In one such test, putting the holes twice as far apart cut those by 30%, and the line by 0.11 eV.", "binding_energy_eV": {"r²SCAN": 286.46, "RPBE": 286.38, "PBEsol": 286.34}, "shifts": [{"from": "free SiMe3(NMe2)'s C bonded to 3 H and N", "eV": {"r²SCAN": -0.63, "RPBE": -0.74, "PBEsol": -0.7}, "initial-state_part_in_r²SCAN_eV": 1.53, "final-state_part_in_r²SCAN_eV": -2.16}], "in_r²SCAN": {"bader_charge_without_and_with_the_hole_e": [0.26, -0.84], "species'_gain_of_bader_electrons_with_the_hole": 0.38, "correction_for_the_hole's_images_already_included_eV": -0.07}}, {"line": "C 1s", "atom": "C4", "which_is": "C in SiMe3(NMe2), bonded to 3 H and Si", "atoms_like_it_with_itself": 3, "bond_lengths_ang": {"H": [1.09, 1.09, 1.09], "Si": [1.86]}, "height_over_the_clean_face's_outermost_heavy_atom_ang": 3.8, "doubt": "With a hole in every cell the work function is under 2 eV, so the species probably draws too many electrons. In one such test, putting the holes twice as far apart cut those by 30%, and the line by 0.11 eV.", "binding_energy_eV": {"r²SCAN": 285.1, "RPBE": 285.07, "PBEsol": 285.05}, "shifts": [{"from": "free SiMe3(NMe2)'s C bonded to 3 H and Si", "eV": {"r²SCAN": -0.51, "RPBE": -0.62, "PBEsol": -0.59}, "initial-state_part_in_r²SCAN_eV": 1.26, "final-state_part_in_r²SCAN_eV": -1.77}], "in_r²SCAN": {"bader_charge_without_and_with_the_hole_e": [-0.76, -1.47], "species'_gain_of_bader_electrons_with_the_hole": 0.37, "range_of_the_like_atoms'_initial-state_shifts_from_this_one_eV": [-0.01, 0.22], "correction_for_the_hole's_images_already_included_eV": -0.11}}, {"line": "Al 2p3/2", "atom": "Al5", "which_is": "surface Al bonded to 6 Al, and to N of the species", "atoms_like_it_with_itself": 1, "bond_lengths_ang": {"Al": [2.87, 2.87, 2.88, 2.9, 2.91, 2.92], "species N": [2.22]}, "height_over_the_clean_face's_outermost_heavy_atom_ang": 0.7, "binding_energy_eV": {"r²SCAN": 73.13, "RPBE": 73.15, "PBEsol": 73.15}, "shifts": [{"from": "the substrate's own line", "eV": {"r²SCAN": 0.48, "RPBE": 0.51, "PBEsol": 0.51}, "initial-state_part_in_r²SCAN_eV": 0.58, "final-state_part_in_r²SCAN_eV": -0.1}], "in_r²SCAN": {"bader_charge_without_and_with_the_hole_e": [0.49, -0.54], "correction_for_the_hole's_images_already_included_eV": 0.0}}], "agreement_of_the_functionals": {"shifts_whose_sign_they_agree_on": 4, "shifts_whose_sign_they_disagree_on": 0, "other_shifts_within_0.1_eV_of_zero_in_one_or_more": 1, "their_mean_span": "0.09 eV, or 20% of the shifts' mean size"}, "clean_face's_top_atoms'_binding_energies_in_r²SCAN_eV": ["Al bonded to 9 Al, 0.0 Å deep: 72.58", "Al bonded to 12 Al, 2.3 Å deep: 72.63"], "structure": {"about": "In Å, with z along the outward normal. The atoms with lines are numbered, and the rest of the species and the slab's nearest atoms follow.", "cell_ang": [[11.281, 0.0, 0.0], [-5.641, 9.77, 0.0], [0.0, 0.0, 24.0]], "atoms": ["Si1 0.00 0.00 0.00", "N2 0.92 -1.20 -1.03", "C3 0.49 -2.57 -0.66", "C4 0.75 1.69 -0.20", "Al5 0.76 -1.03 -3.24", "H 0.81 2.00 -1.24", "H 0.12 2.41 0.32", "H 1.75 1.75 0.23", "C -1.81 -0.03 -0.40", "H -2.05 0.53 -1.31", "H -2.35 0.45 0.43", "H -2.22 -1.03 -0.52", "C 0.18 -0.52 1.79", "H -0.39 -1.43 2.02", "H -0.24 0.28 2.41", "H 1.21 -0.67 2.12", "C 2.37 -1.09 -0.69", "H 2.76 -0.12 -1.02", "H 2.93 -1.87 -1.21", "H 2.53 -1.21 0.38", "H -0.57 -2.70 -0.87", "H 0.68 -2.77 0.39", "H 1.04 -3.31 -1.26", "Al -2.01 -1.05 -3.96", "Al -0.62 1.38 -3.96", "Al 2.18 1.37 -3.95", "Al -0.62 -3.47 -3.98", "Al 2.18 -3.46 -3.97", "Al 3.58 -1.04 -4.00", "Al -3.45 1.40 -3.97", "Al 0.78 3.84 -3.94", "Al -0.60 -0.25 -6.25", "Al 2.18 -0.25 -6.26", "Al 0.79 -2.65 -6.26"]}, "run_times": ["the ground state of a slab in VASP, in PBEsol and then RPBE and then r²SCAN (86 atoms): 785 s on 16 vCPUs (AMD EPYC).", "a core hole of a slab in VASP, in PBEsol and then RPBE and then r²SCAN, 5 runs (86 atoms): 390 to 765 s each on 16 vCPUs (AMD EPYC, Intel Xeon)."]}